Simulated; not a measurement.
{"formula": "CsHgPu2Cl8", "space_group": "P2/m", "property": "magnetic ground state among collinear orders", "method": {"name": "r²SCAN+rVV10", "program": "dft", "known_error": "On compounds of Ce, Yb and the actinides in our tests, it told rightly whether a magnet has a net moment or is an antiferromagnet in 29 of 41, and gave moments to 30 of 43 that have no magnetic order."}, "notes": ["The moments are spins alone, and a site's is that within a sphere whose radius is about 0.4 of its atom's shortest bond.", "A label such as Cl3 counts that element's sites, in the structure's order.", "The values with spin–orbit coupling rest on a further run, with no atom moved and the spins started along c. All the others leave it out. A small change in an actinide's spin doesn't show that the coupling matters little.", "A partly filled 5f shell has several states in r²SCAN, and a calculation can end in one that is up to 0.1 eV per atom above the lowest, with another gap and another ranking of the magnetic orders.", "The moments on plutonium are the spins alone, without the orbital moment, which opposes the spin and is usually as large or larger. The real moments on plutonium, and their order, may be quite different, or they may vanish. With five 5f electrons plutonium's real moment is about 1 μB at most, and with six it is zero, so a larger spin here doesn't mean a larger real moment.", "The fillings of the 5f orbitals in these states weren't compared, so some of the difference between them may not be a coupling of the spins.", "r²SCAN+rVV10 can give a metal moments that are too large, or that the real one lacks, and can choose the wrong order."], "caution": "Some of these results are doubtful; see the notes after them.", "values": {"magnetic_order": "antiferromagnetic", "kind_of_order_is_decided_in_this_method": true, "net_moment_μB_per_formula_unit": 0.0, "site_moments_μB": {"Pu": [4.3, -4.3], "Cl3": [0.05, -0.05]}, "with_spin_orbit": {"sizes_of_spin_moments_μB": {"Pu": 4.08}}, "without_it_on_the_same_k_points": {"sizes_of_spin_moments_μB": {"Pu": 4.3}}, "list_of_orders": [{"order": "the ground state's order (spins opposed in all of the Pu–Pu pairs at 4.12 Å, none at 4.17 Å, none at 5.77 Å and all at 8.58 Å)", "energy_meV_per_magnetic_atom": -31}, {"order": "spins opposed in all of the Pu–Pu pairs at 4.12 Å, none at 4.17 Å, none at 5.77 Å and none at 8.58 Å", "energy_meV_per_magnetic_atom": -31}, {"order": "spins opposed in all of the Pu–Pu pairs at 4.12 Å, none at 4.17 Å, all at 5.77 Å and none at 8.58 Å", "energy_meV_per_magnetic_atom": -31}, {"order": "spins opposed in all of the Pu–Pu pairs at 4.12 Å, none at 4.17 Å, all at 5.77 Å and all at 8.58 Å", "energy_meV_per_magnetic_atom": -31}, {"order": "parallel spins", "energy_meV_per_magnetic_atom": 0}]}, "structure": {"cell": {"a": 5.781, "b": 8.26, "c": 8.581, "beta": 82.47}, "sites": [["Cs", "1a", 0, 0, 0], ["Hg", "1b", 0, 0.5, 0], ["Pu", "2l", 0.5, 0.252, 0.5], ["Cl", "2m", 0.2209, 0, 0.6081], ["Cl", "2n", 0.2217, 0.5, 0.6099], ["Cl", "4o", 0.3355, 0.2428, 0.2355]], "relaxed_in": "r²SCAN+rVV10", "starting_structure": "a calculated one from the Alexandria database"}, "ground_state": {"method": "r²SCAN+rVV10", "program": "dft", "energy_above_hull_meV_per_atom": 171}, "notes_on_the_results": {"notes": ["By their coarse meshes of k-points, the list's energies can be several meV off.", "The crystal's relaxation moved far from the starting structure.", "Spins are opposed in all of the Pu–Pu pairs at 4.10 Å and in none at 4.16 Å. The spins form (011) layers 3.0 Å apart, two up and two down.", "This is the lowest state found from 21 collinear starts. The list's distances and energies, per Pu, are from rougher runs with fewer k-points, on the structure relaxed from parallel spins. With the two compared states relaxed and with the full k-points, this state lies 33 meV per Pu below parallel spins. The list leaves out further states, from −31 up.", "The ground state's Fermi level lies less than 0.1 eV above a gap of about 0.5 eV, with 2 electrons between them for every 24 atoms, and less than 0.1 eV below a gap of about 0.4 eV, with 2 holes between them for every 24 atoms. r²SCAN puts the filled 5f levels of plutonium too high and the empty ones too low, which can close a gap. Such salts are usually insulators, so the real crystal may well have a gap."]}}